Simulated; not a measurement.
{"material": "amorphous SiO₂/largely crystalline HfO₂ with an oxide layer of 50% Ta and 50% Tl", "family": "dipole layers between amorphous silica and largely crystalline hafnia", "design": {"dopant": "Tl", "codopant": "Ta", "share": 50}, "added_cations_1e14_per_cm2": {"Ta": 3.63, "Tl": 3.63}, "method": "Learned potentials made this structure. NEP89 quenched the two films, and PET-MAD relaxed them, and then, with every mass set to 25 u, melted the middle of the stack at 5000 K, held it at 3200 K for 4.5 ps, cooled it to 1400 K in 9 ps and then to 100 K, and relaxed it. r²SCAN at 500 eV (PAW, Γ point, dipole correction) then relaxed it for up to 12 steps, towards 0.12 eV/Å. Atoms tagged 0 stayed where the potentials put them, and those tagged 2 moved as one body. The undoped stacks' and crystalline oxides' values were calculated beforehand in the DFT code, with the same PAW files. A threshold shift is the vacuum step of a blank, which is the same stack with a layer of HfO₂, less this stack's.", "check_against_measurements": "This method missed its check: for six elements, differences between mean shifts were 0.32 V off, where 0.25 was allowed and predicting no change gives 0.44. That supports a large change's direction, and not its size. The other quantities are unchecked. No measured shift was compared for Tl.", "limits": "There is no silicon channel, gate metal or fixed charge, and the layer was put at the interface by hand. The potentials have no explicit long-range electrostatics. PET-MAD's energies favour large dipoles more than r²SCAN's do, so it probably exaggerates differences between layers. The slab's free faces can set its gap. The melt's height is fixed by an assumed volume for each oxide, which the added thickness mostly repeats.", "note": "This is one small glass. Its step scatters from glass to glass by 0.6 to 1.2 V, depending on the layer, so only the mean of many is a prediction. A state's shares are as the DFT code divides it among the atoms, and another division would give other shares.", "zero_of_the_shifts": "The blank only adds HfO₂ to HfO₂, which should shift nothing, yet its vacuum step lies 0.26 ± 0.05 V from that of the stack with no layer, for an unknown cause. So the zero of these shifts is unsure by about that much, and those from the blank were mostly more negative than the measured ones.", "threshold_shift_of_all_cells_V": {"mean": -0.627, "standard_error": 0.073, "cells": 128, "mean_from_the_stack_with_no_layer": -0.362}, "r2SCAN": {"vacuum_step_hafnia_less_silica_eV": 0.512, "slab_gap_eV": 3.751, "highest_filled_state_shares": {"O": 0.95, "Si": 0.0, "Hf": 0.05, "Tl": 0.0, "Ta": 0.0}, "lowest_empty_state_shares": {"O": 0.66, "Si": 0.24, "Hf": 0.0, "Tl": 0.04, "Ta": 0.05}, "threshold_shift_V": -2.352, "largest_force_left_eV_per_angstrom": 0.071, "dopants": {"Ta": {"effective_coordination_number": 5.12, "oxygen_bond_angstrom": 1.948, "share_of_its_oxygens_on_Si": 0.11, "share_of_its_oxygens_on_Hf": 0.68}, "Tl": {"effective_coordination_number": 3.61, "oxygen_bond_angstrom": 2.643, "share_of_its_oxygens_on_Si": 0.2, "share_of_its_oxygens_on_Hf": 0.6}}, "Si_O_Si_bridges": 47, "oxygens_on_one_Si": 2, "O_O_bonds": 0}, "structure_from_the_learned_potentials": {"cell_angstrom": [10.5, 10.5, 30.0], "elements": "O Si O Si O O Si Si O Si O Si O O O O Si O O O O Si Si O O O Si O O O O O Si O O O O Si O O O O Si O O Si Si Si O O O Si O O Si O O O O O O Si Si O O O O O Si Si Si Si O Hf O O Hf O O O Hf Hf O O O Hf O Hf O Hf O O Hf O O O O Hf O O O O O Hf Hf O O Hf Hf O O Hf Hf O Hf O O Hf O O O O O O O O Hf O Hf O Hf O O O O O O Hf O O O Hf Hf Hf O Tl O Ta O Ta O Tl Tl Ta O O Ta O O O O O Tl O", "tags": "00111000011111000101011110011001010101110110101111110011011000000000001111222222211212111121222212111111212122222222212111122221112212121111211111111111111111111111", "positions_angstrom": [[10.264, 2.8, 5.649], [2.263, 7.018, 7.194], [4.284, 5.707, 12.92], [7.903, 0.501, 12.248], [4.286, 7.335, 10.918], [3.798, 2.827, 8.438], [10.419, 5.594, 7.689], [8.931, 3.667, 6.158], [3.517, 6.931, 6.19], [5.076, 7.008, 12.329], [5.115, 1.691, 10.245], [3.847, 2.684, 10.047], [8.094, 4.446, 11.903], [5.029, 9.875, 11.177], [2.628, 7.058, 8.774], [5.298, 7.05, 8.014], [6.586, 6.3, 8.607], [1.132, 9.707, 13.822], [7.691, 7.498, 8.672], [8.877, 6.618, 10.821], [1.378, 5.684, 7.01], [0.38, 0.164, 12.814], [5.187, 9.854, 12.806], [8.92, 2.568, 10.063], [0.729, 0.118, 11.221], [4.754, 1.205, 6.497], [3.985, 2.627, 6.834], [7.376, 0.288, 10.692], [0.954, 1.664, 13.133], [5.816, 10.239, 8.468], [1.142, 0.468, 6.279], [5.086, 8.302, 13.268], [9.658, 3.0, 8.719], [2.531, 7.8, 14.713], [2.437, 2.69, 6.286], [2.449, 3.822, 12.829], [10.167, 6.987, 8.466], [7.557, 5.811, 11.281], [4.214, 4.07, 10.821], [6.623, 0.059, 13.162], [7.506, 3.908, 5.372], [1.701, 8.327, 10.762], [5.853, 0.252, 10.058], [3.308, 9.922, 7.589], [0.083, 3.529, 11.716], [5.055, 7.336, 6.427], [0.676, 9.438, 10.149], [9.076, 7.539, 9.504], [6.546, 5.578, 10.039], [9.263, 10.28, 12.799], [9.632, 8.931, 10.06], [3.319, 4.851, 11.931], [1.452, 8.335, 6.686], [1.031, 9.946, 8.686], [2.75, 7.164, 10.365], [2.403, 2.277, 10.764], [5.306, 8.948, 6.204], [2.265, 5.815, 11.145], [6.657, 6.655, 12.301], [5.923, 6.235, 5.562], [10.247, 4.506, 8.871], [1.723, 9.815, 7.264], [6.281, 4.722, 6.133], [6.855, 5.044, 7.622], [4.933, 3.802, 6.205], [8.547, 2.899, 7.541], [9.44, 5.187, 6.468], [0.447, 2.175, 8.134], [0.943, 2.064, 6.565], [4.836, 10.209, 7.162], [1.478, 2.755, 12.06], [9.008, 3.167, 11.566], [2.564, 5.461, 18.93], [0.46, 9.228, 18.952], [0.649, 6.414, 24.565], [0.644, 8.856, 24.626], [9.399, 2.468, 24.204], [2.395, 6.463, 22.606], [4.144, 6.413, 24.563], [2.396, 1.216, 22.622], [2.395, 7.709, 24.195], [4.184, 4.25, 18.618], [8.209, 5.862, 18.579], [9.395, 9.188, 22.813], [10.254, 5.668, 15.809], [5.898, 2.468, 24.204], [3.563, 0.609, 18.559], [5.923, 1.222, 20.493], [6.139, 7.832, 18.471], [2.463, 6.853, 20.416], [5.892, 6.467, 22.606], [3.875, 2.964, 17.031], [0.648, 5.05, 23.088], [2.396, 3.934, 22.807], [7.647, 8.856, 24.628], [0.646, 3.612, 24.623], [7.569, 10.446, 21.023], [9.396, 7.712, 24.197], [4.274, 7.964, 20.352], [7.603, 7.75, 20.788], [6.016, 10.375, 18.96], [9.215, 8.052, 18.884], [2.745, 2.906, 19.409], [9.406, 6.546, 20.384], [4.146, 10.302, 23.104], [0.594, 7.795, 20.507], [9.399, 6.464, 22.609], [0.883, 4.007, 19.313], [7.647, 10.304, 23.107], [5.898, 3.938, 22.809], [7.647, 1.17, 24.581], [2.397, 2.466, 24.204], [0.646, 10.302, 23.105], [9.4, 3.934, 22.805], [7.65, 5.05, 23.086], [0.65, 1.169, 24.581], [4.144, 8.854, 24.625], [9.487, 1.473, 20.444], [4.147, 1.168, 24.58], [9.426, 3.192, 19.074], [4.128, 5.425, 20.992], [7.044, 4.187, 17.2], [1.159, 0.735, 18.637], [5.897, 9.192, 22.817], [7.65, 3.613, 24.619], [5.897, 1.22, 22.622], [5.895, 7.71, 24.195], [2.402, 8.537, 18.918], [7.638, 9.226, 19.413], [3.992, 10.48, 13.697], [4.146, 5.05, 23.088], [2.395, 9.188, 22.814], [7.772, 5.155, 20.962], [9.397, 1.215, 22.623], [0.05, 5.79, 18.592], [7.644, 6.415, 24.559], [7.671, 2.375, 20.669], [2.275, 1.143, 20.44], [0.619, 5.269, 20.961], [4.119, 0.347, 21.026], [4.146, 3.611, 24.62], [7.502, 3.915, 19.335], [4.282, 9.221, 18.491], [5.809, 6.736, 20.592], [8.315, 2.053, 12.504], [9.532, 3.254, 15.997], [4.01, 9.248, 16.5], [2.87, 9.552, 14.995], [0.647, 10.441, 20.941], [2.397, 1.74, 17.409], [9.18, 0.044, 19.008], [0.237, 7.248, 13.667], [2.513, 5.478, 15.698], [6.572, 6.122, 17.378], [5.859, 5.342, 19.163], [4.786, 5.638, 16.947], [9.671, 6.754, 17.168], [5.581, 2.884, 19.403], [0.707, 2.515, 20.763], [7.858, 7.022, 16.309], [0.283, 8.278, 17.035], [2.116, 0.644, 15.93], [5.737, 3.005, 15.427], [1.129, 3.165, 17.363]]}, "structure_after_r2SCAN": {"cell_angstrom": [10.5, 10.5, 30.0], "elements": "O Si O Si O O Si Si O Si O Si O O O O Si O O O O Si Si O O O Si O O O O O Si O O O O Si O O O O Si O O Si Si Si O O O Si O O Si O O O O O O Si Si O O O O O Si Si Si Si O Hf O O Hf O O O Hf Hf O O O Hf O Hf O Hf O O Hf O O O O Hf O O O O O Hf Hf O O Hf Hf O O Hf Hf O Hf O O Hf O O O O O O O O Hf O Hf O Hf O O O O O O Hf O O O Hf Hf Hf O Tl O Ta O Ta O Tl Tl Ta O O Ta O O O O O Tl O", "tags": "00111000011111000101011110011001010101110110101111110011011000000000001111222222211212111121222212111111212122222222212111122221112212121111211111111111111111111111", "positions_angstrom": [[10.264, 2.8, 5.649], [2.263, 7.018, 7.194], [4.22, 5.653, 12.919], [7.81, 0.468, 12.243], [4.265, 7.277, 10.92], [3.798, 2.827, 8.438], [10.419, 5.594, 7.689], [8.931, 3.667, 6.158], [3.517, 6.931, 6.19], [5.031, 6.941, 12.345], [5.059, 1.646, 10.256], [3.807, 2.65, 10.051], [8.087, 4.414, 11.873], [4.975, 9.805, 11.14], [2.628, 7.058, 8.774], [5.298, 7.05, 8.014], [6.586, 6.3, 8.607], [0.972, 9.58, 13.76], [7.691, 7.498, 8.672], [8.835, 6.609, 10.818], [1.378, 5.684, 7.01], [0.281, 0.112, 12.8], [5.103, 9.797, 12.779], [8.898, 2.54, 10.038], [0.659, 0.113, 11.207], [4.754, 1.205, 6.497], [3.985, 2.627, 6.834], [7.324, 0.249, 10.679], [0.909, 1.589, 13.132], [5.816, 10.239, 8.468], [1.142, 0.468, 6.279], [5.07, 8.249, 13.26], [9.658, 3.0, 8.719], [2.429, 7.669, 14.469], [2.437, 2.69, 6.286], [2.391, 3.765, 12.806], [10.167, 6.987, 8.466], [7.53, 5.778, 11.283], [4.161, 4.035, 10.82], [6.523, 0.025, 13.136], [7.506, 3.908, 5.372], [1.701, 8.33, 10.75], [5.805, 0.216, 10.064], [3.308, 9.922, 7.589], [0.042, 3.446, 11.707], [5.055, 7.336, 6.427], [0.663, 9.429, 10.146], [9.069, 7.526, 9.51], [6.536, 5.564, 10.025], [9.168, 10.254, 12.768], [9.624, 8.918, 10.047], [3.253, 4.81, 11.927], [1.452, 8.335, 6.686], [1.031, 9.946, 8.686], [2.728, 7.14, 10.373], [2.364, 2.22, 10.748], [5.306, 8.948, 6.204], [2.218, 5.786, 11.122], [6.608, 6.567, 12.319], [5.923, 6.235, 5.562], [10.247, 4.506, 8.871], [1.723, 9.815, 7.264], [6.281, 4.722, 6.133], [6.855, 5.044, 7.622], [4.933, 3.802, 6.205], [8.547, 2.899, 7.541], [9.44, 5.187, 6.468], [0.447, 2.175, 8.134], [0.943, 2.064, 6.565], [4.836, 10.209, 7.162], [1.436, 2.675, 12.057], [8.965, 3.112, 11.555], [2.226, 5.381, 18.712], [0.14, 9.145, 18.778], [0.318, 6.294, 24.364], [0.313, 8.736, 24.426], [9.068, 2.348, 24.003], [2.064, 6.344, 22.406], [3.814, 6.293, 24.363], [2.065, 1.096, 22.422], [2.064, 7.59, 23.995], [3.848, 4.16, 18.514], [7.877, 5.8, 18.39], [9.065, 9.068, 22.613], [9.912, 5.572, 15.633], [5.567, 2.348, 24.003], [3.248, 0.53, 18.386], [5.6, 1.125, 20.312], [5.809, 7.738, 18.305], [2.113, 6.748, 20.232], [5.562, 6.348, 22.405], [3.565, 2.899, 16.892], [0.317, 4.931, 22.888], [2.065, 3.814, 22.606], [7.316, 8.736, 24.428], [0.316, 3.493, 24.422], [7.253, 10.351, 20.824], [9.065, 7.592, 23.996], [3.953, 7.839, 20.192], [7.282, 7.658, 20.599], [5.71, 10.293, 18.774], [8.906, 7.969, 18.693], [2.413, 2.819, 19.255], [9.077, 6.454, 20.199], [3.815, 10.183, 22.904], [0.258, 7.692, 20.324], [9.068, 6.344, 22.409], [0.537, 3.897, 19.118], [7.317, 10.184, 22.906], [5.567, 3.819, 22.608], [7.317, 1.051, 24.381], [2.066, 2.346, 24.004], [0.315, 10.183, 22.904], [9.069, 3.814, 22.604], [7.319, 4.93, 22.885], [0.319, 1.049, 24.38], [3.814, 8.734, 24.424], [9.149, 1.373, 20.257], [3.817, 1.048, 24.379], [9.089, 3.099, 18.867], [3.803, 5.278, 20.76], [6.763, 4.102, 17.014], [0.842, 0.64, 18.436], [5.567, 9.072, 22.616], [7.319, 3.493, 24.418], [5.566, 1.1, 22.422], [5.565, 7.59, 23.995], [2.077, 8.463, 18.782], [7.322, 9.132, 19.224], [3.86, 10.389, 13.612], [3.815, 4.93, 22.887], [2.064, 9.069, 22.613], [7.424, 5.058, 20.757], [9.066, 1.095, 22.423], [-0.284, 5.692, 18.407], [7.314, 6.296, 24.359], [7.341, 2.278, 20.468], [1.944, 1.039, 20.251], [0.303, 5.169, 20.758], [3.797, 0.195, 20.807], [3.815, 3.491, 24.42], [7.17, 3.815, 19.136], [3.972, 9.141, 18.416], [5.502, 6.619, 20.407], [8.216, 2.024, 12.47], [9.169, 3.104, 15.89], [3.766, 9.08, 16.41], [2.72, 9.408, 14.873], [0.318, 10.331, 20.732], [2.112, 1.647, 17.23], [8.854, -0.044, 18.811], [0.072, 7.115, 13.585], [2.187, 5.37, 15.642], [6.257, 6.053, 17.196], [5.536, 5.249, 18.954], [4.513, 5.526, 16.702], [9.347, 6.674, 16.991], [5.246, 2.793, 19.249], [0.363, 2.404, 20.563], [7.538, 6.963, 16.125], [-0.005, 8.175, 16.844], [1.935, 0.528, 15.756], [5.33, 3.196, 15.203], [0.816, 3.063, 17.176]]}, "run_times": ["melt and quench of 2 cells with the learned potential PET-MAD, 64 runs (164 atoms): 2,117 to 5,622 s each on 4 vCPUs (AMD EPYC, Intel Xeon).", "r²SCAN relaxation, 128 runs (164 atoms): 115 to 777 s each on 16 vCPUs (AMD EPYC, Intel Xeon).", "HSE06 single point, 4 runs (164 atoms): 643 to 810 s each on 16 vCPUs (AMD EPYC)."]}